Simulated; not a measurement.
{"formula": "C10H14Cl2N10O", "space_group": "P2/c", "property": "effective masses", "method": {"name": "r²SCAN+rVV10 without spin–orbit coupling or phonons, as the bare bands' conductivity masses, averaged over each edge's carriers at 300 K", "program": "The DFT code and BoltzTraP2 26.3.1"}, "notes": ["A carrier's mass is the harmonic mean over directions.", "The distance to the next band is the least at one k-point, among the states within 0.1 eV of the edge.", "Values are capped at 50 mₑ. A heavier mass is only rough, and the interpolation's noise can make it far too light.", "Coordinates of k are in the reciprocal axes of the conventional cell.", "The remaining notes are on the crystal's structure and ground state.", "In a crystal of molecules, the gap in r²SCAN+rVV10 was typically 35 to 45% narrower than by G₀W₀ in our tests."], "structure": {"cell": {"a": 8.583, "b": 4.793, "c": 18.949, "beta": 112.09}, "sites": [["C", "4g", 0.1177, 0.0993, 0.435], ["C", "4g", 0.2058, 0.1263, 0.5139], ["C", "4g", 0.3109, 0.2733, 0.942], ["C", "4g", 0.3081, 0.2347, 0.6312], ["C", "4g", 0.3408, 0.0533, 0.0485], ["H", "4g", 0.0579, 0.4054, 0.0818], ["H", "4g", 0.0745, 0.219, 0.1636], ["H", "4g", 0.0914, 0.3915, 0.752], ["H", "4g", 0.1152, 0.1456, 0.8449], ["H", "4g", 0.3316, 0.3363, 0.6854], ["H", "4g", 0.3436, 0.4288, 0.9082], ["H", "4g", 0.495, 0.0754, 0.3354], ["O", "2e", 0, 0.7368, 0.25], ["N", "4g", 0.0102, 0.2544, 0.1068], ["N", "4g", 0.1771, 0.1086, 0.9027], ["N", "4g", 0.1866, 0.3053, 0.5666], ["N", "4g", 0.398, 0.2543, 0.015], ["N", "4g", 0.4038, 0.02, 0.6233], ["Cl", "4g", 0.2803, 0.3079, 0.2752]], "relaxed_in": "r²SCAN+rVV10", "starting_structure": "a measured one from the Crystallography Open Database"}, "values": {"electron_mass_mₑ": 5.4, "electron_masses_by_direction_mₑ": {"along a": 2.6, "along b": 6.3, "normal to the ab plane": "over 50"}, "electron_density_of_states_mass_mₑ": 6.6, "effective_density_of_conduction_states_at_300_K_per_cm3": 4.3e+20, "conduction_bottom_at": "zone-boundary point k = (0.5, 0.5, 0)", "distance_to_the_next_conduction_band_eV": 0.0, "hole_mass_mₑ": 5.8, "hole_masses_by_direction_mₑ": {"along a": 3.4, "along b": 4.4, "normal to the ab plane": "over 50"}, "hole_density_of_states_mass_mₑ": 8.4, "effective_density_of_valence_states_at_300_K_per_cm3": 6.1e+20, "valence_top_at": "zone-boundary point k = (0.5, 0.5, 0)", "distance_to_the_next_valence_band_eV": 0.0}, "ground_state": {"method": "r²SCAN+rVV10", "program": "dft", "energy_above_hull_meV_per_atom": 119, "magnetic_order": "none"}, "notes_on_the_results": {"notes": ["Electrons, whose edge lies at the zone-boundary point k = (0.5, 0.5, 0): 2.56 mₑ along a, 6.29 along b and 190 normal to the ab plane, with a harmonic mean of 5.40. Their density-of-states mass, with all bands and valleys, is 6.62 mₑ. At the edge's own wavevector, the next band lies 0.02 eV higher. Among the states within 0.1 eV of the edge, that vertical distance falls to zero.", "Holes, whose edge lies at the zone-boundary point k = (0.5, 0.5, 0): 3.44 mₑ along a, 4.41 along b and over 680 normal to the ab plane, with a harmonic mean of 5.78. Their density-of-states mass, with all bands and valleys, is 8.37 mₑ. At the edge's own wavevector, the next band lies 0.01 eV lower. Among the states within 0.1 eV of the edge, that vertical distance falls to zero."], "on_the_method": {"known_error": "We have no test on crystals of molecules or on bands as narrow as its electrons' and holes', whose masses depend strongly on the functional, and whose real carriers often hop as small polarons."}}, "run_times": {"this_property": ["r²SCAN+rVV10 single point with band energies, 6 runs (74 atoms, 12 k-points): from 9 s (bands at 1 k-point) to 2.2 min (bands at 320 k-points) on 16 vCPUs (Intel Xeon), summing to 6.9 min.", "BoltzTraP2, band interpolation and Boltzmann transport (74 atoms, 12 bands, 447 irreducible k-points): 3 s on 4 vCPUs (AMD EPYC).", "Together these used 1.8 vCPU-hours."]}}